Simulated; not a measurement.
{"formula": "Nb2Te3S", "space_group": "P3m1", "property": "a calculation that gave no result", "of": {"calculation": "magnetocrystalline anisotropy", "settings": {"functional": "r2SCAN", "self-consistent": false}}, "method": {"name": "magnetocrystalline anisotropy, for the crystal as relaxed in r²SCAN+rVV10", "program": "dft"}, "notes": ["The remaining notes are on the crystal's structure and ground state.", "r²SCAN+rVV10 can give a metal moments that are too large, or that the real one lacks, and can choose the wrong order."], "caution": "The crystal's structure or ground state is in some doubt; see the notes after the results.", "structure": {"cell": {"a": 3.606, "c": 13.649}, "sites": [["Nb", "1a", 0, 0, 0], ["Nb", "1a", 0, 0, 0.462], ["Te", "1b", "1/3", "2/3", 0.136], ["Te", "1b", "1/3", "2/3", 0.8635], ["Te", "1c", "2/3", "1/3", 0.6026], ["S", "1c", "2/3", "1/3", 0.3607]], "relaxed_in": "r²SCAN+rVV10", "starting_structure": "a calculated one from the Open Quantum Materials Database"}, "ground_state": {"method": "r²SCAN+rVV10", "program": "dft", "energy_above_hull_meV_per_atom": 61, "magnetic_order": "ferromagnetic", "kind_of_order_is_decided_in_this_method": false}, "notes_on_the_results": {"notes": ["The anisotropy is not settled, since the spins' response to spin–orbit coupling could not be solved.", "The remaining notes are on the crystal's structure and ground state.", "The magnetic order is undecided, since the lowest states are too close to rank with confidence."]}, "run_times": {"this_calculation": ["r²SCAN single point with force-theorem magnetic anisotropy, stopped by an error (6 atoms, 300 k-points, spin-polarised): 21 s on 16 vCPUs (AMD EPYC)."]}}